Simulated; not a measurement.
{"formula": "Ca3Al2Ge4", "space_group": "C2/m", "property": "relaxed structure and formation energy", "method": {"name": "r²SCAN", "program": "dft", "known_error": "On alloys and other crystals with few anions or none in our tests, it missed measured formation enthalpies by 0.05 eV per atom and volumes by 1.5% on average. Its competing phases and elements may have used any of our builds. Put on one zero, their energies agreed within 0.13 meV per atom in nine of ten, but about one magnetic run in fifty ended in another state."}, "notes": ["A learned potential took the relaxation's first steps, and DFT finished it. No distortion of lower symmetry was looked for, except any that an order of spins or orbitals brings, so the crystal may be unstable against one.", "The hull is built from a list of measured and predicted phases of these elements, in the same method. Most of those were relaxed by a learned potential and then loosely by DFT, which in a few left the potential's cell as it was.", "A label such as Ca1 counts that element's sites, in the structure's order.", "The formation energy is relative to fcc Ca, fcc Al and diamond Ge.", "Our list of phases has no other structure of this formula, so none was compared."], "caution": "Some of these results are doubtful; see the notes after them.", "values": {"formation_energy_eV_per_atom": -0.576, "energy_above_hull_meV_per_atom": 28, "cohesive_energy_eV_per_atom": 3.79, "band_gap_eV": 0.0, "states_at_fermi_level_per_eV_per_atom": 0.02, "unenhanced_sommerfeld_coefficient_mJ_per_K2_per_mol_of_atoms": 0.05, "density_g_per_cm3": 3.87, "volume_Å3_per_atom": 22.17, "magnetic_order": "none", "dimensions_of_bonding": 3, "is_polar": false, "nearest_neighbours_Å": {"Al–Ge": 2.5, "Ge–Ge": 2.59, "Ca–Ge": 2.93}, "neighbours": {"Ca1": "6 Ge (2 at 3.11 and 4 at 3.16 Å) [octahedron, angles 80 to 100°; 2 more Ge at 3.78 Å]", "Ca2": "7 Ge at 2.93 to 3.26 Å, 3 Al (2 at 3.20 and 1 at 3.53 Å) and 1 Ca at 3.36 Å", "Al": "4 Ge (2 at 2.50, 1 at 2.59 and 1 at 2.63 Å), 2 Al at 3.10 Å and 3 Ca (2 at 3.20 and 1 at 3.53 Å)", "Ge1": "3 Al (2 at 2.50 and 1 at 2.63 Å) and 5 Ca (2 at 3.09, 1 at 3.11 and 2 at 3.26 Å)", "Ge2": "2 Ge at 2.59 Å, 1 Al at 2.59 Å and 5 Ca (1 at 2.93, 2 at 3.16 and 2 at 3.23 Å) [1 more Ca at 3.78 Å]"}, "lowest_mixture_of_other_formulas": [{"formula": "CaAl2Ge2", "space_group": "P-3m1", "share_of_atoms": 0.556, "formation_energy_eV_per_atom": -0.481, "structure_is_from": "the Materials Project"}, {"formula": "CaGe", "space_group": "Cmcm", "share_of_atoms": 0.444, "formation_energy_eV_per_atom": -0.757, "structure_is_from": "the Materials Project"}], "energy_above_that_mixture_meV_per_atom": 28}, "structure": {"cell": {"a": 12.285, "b": 4.049, "c": 8.621, "beta": 111.49}, "sites": [["Ca", "2a", 0, 0, 0], ["Ca", "4i", 0.3935, 0, 0.3101], ["Al", "4i", 0.295, 0, 0.6461], ["Ge", "4i", 0.0968, 0, 0.3882], ["Ge", "4i", 0.2913, 0, 0.9451]], "relaxed_in": "r²SCAN", "before_relaxation": {"source": "a calculated one from the Alexandria database", "space_group": "C2/m", "cell": {"a": 12.169, "b": 4.109, "c": 8.672, "beta": 110.82}, "sites": [["Ca", "2a", 0, 0, 0], ["Ca", "4i", 0.391, 0, 0.3086], ["Al", "4i", 0.2954, 0, 0.645], ["Ge", "4i", 0.0943, 0, 0.3886], ["Ge", "4i", 0.2914, 0, 0.944]]}}, "notes_on_the_results": {"notes": ["The states at the Fermi level are averaged over about 0.1 eV. Its bands overlap so little that this average may be what gives it most of them, so they and the Sommerfeld coefficient are only rough.", "The relaxed crystal is itself among the listed phases, one built by analogy with a form of Sr₃Al₂Ge₄.", "No moments survive from a start with parallel spins.", "It has no gap, as the valence and conduction bands overlap, by at least 0.08 eV.", "Its bands, in r²SCAN, touch or overlap only slightly, and that functional can close a real gap."]}, "run_times": {"relaxation_and_ground_state": ["The learned potential PET-MAD, first guess at the structure, which DFT may not use (9 atoms): 14 s on 4 vCPUs (AMD EPYC).", "r²SCAN single point, 4 runs (9 atoms): from 7 s (72 k-points, light settings) to 16 s (225 k-points) on 4 vCPUs (AMD EPYC), summing to 45 s.", "r²SCAN single point (9 atoms, 480 k-points): 10 s on 16 vCPUs (AMD EPYC).", "r²SCAN relaxation (9 atoms, 108 k-points, 6 steps): 11 s on 16 vCPUs (AMD EPYC).", "r²SCAN single point with band energies, 3 runs (9 atoms, 240 k-points): from 11 s (bands at 40 k-points) to 20 s (bands at 1,040 k-points) on 16 vCPUs (AMD EPYC), summing to 46 s.", "r²SCAN single point with band energies (9 atoms, 240 k-points, bands at 28 k-points): 19 s on 4 vCPUs (AMD EPYC).", "Together these used 23 vCPU-minutes."]}}